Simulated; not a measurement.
{"formula": "Y3Pt4Si4", "space_group": "Immm", "property": "electric field gradients and quadrupole couplings", "method": {"name": "r²SCAN", "program": "dft", "known_error": "These runs use's own PAW data, which differ from the ground state's."}, "notes": ["The gradients are for atoms at rest. Vzz is the tensor's principal value of largest size. A site's number counts its element's sites in the structure's order.", "Spin–orbit coupling is left out, which can move the gradients at and beside Pt. In our tests it moved some heavy elements' by next to nothing, and Bi's in Bi₂Se₃ by over half.", "We haven't compared a gradient at Pt with measurement, so the known error doesn't cover it."], "caution": "Some of these results are doubtful; see the notes after them.", "values": {"sites": {"Y1": {"Vzz_1e21_V_per_m2": 2.67, "asymmetry": 0.41}, "Y2": {"Vzz_1e21_V_per_m2": -0.75, "asymmetry": 0.86}, "Pt": {"Vzz_1e21_V_per_m2": -16.4, "asymmetry": 0.07, "Vzz_axis": "at 37° to its shortest bond (to Si)"}, "Si1": {"Vzz_1e21_V_per_m2": 3.79, "asymmetry": 0.45}, "Si2": {"Vzz_1e21_V_per_m2": 1.5, "asymmetry": 0.74}}}, "structure": {"cell": {"a": 4.136, "b": 6.959, "c": 13.501}, "sites": [["Y", "2a", 0, 0, 0], ["Y", "4j", 0.5, 0, 0.376], ["Pt", "8l", 0, 0.2979, 0.3278], ["Si", "4h", 0, 0.1823, 0.5], ["Si", "4i", 0, 0, 0.222]], "relaxed_in": "r²SCAN", "starting_structure": "a guess, made by putting other elements into a known structure and scaling its cell"}, "ground_state": {"method": "r²SCAN", "program": "dft", "energy_above_hull_meV_per_atom": 66, "magnetic_order": "none"}, "notes_on_the_results": {"notes": ["Among the atoms of Pt, Vzz lies along 2 different directions.", "By Löwdin's projections in the DFT code, Pt's d orbitals hold 8.96 electrons, and dxy + dx²−y² − (dxz + dyz)/2 − dz² is +0.02, with z along the axis of Vzz. These counts move charge from anions to cations, so they compare only between sites with like neighbours, and to about 0.03 electron. A positive imbalance makes Vzz more positive, but uneven p orbitals, which aren't counted, often outweigh it.", "The gradient at Pt is what is left of large parts that cancel.", "At Y1, Y2, Si1 and Si2, a coarser mesh of k-points may change the gradient by up to a quarter, or by 0.04 × 10²¹ V/m² where it is small.", "Where the asymmetry is near 1, Vzz's sign and axis say little.", "The remaining notes are on the crystal's structure and ground state.", "Another structure of this formula, one from Alexandria in space group Immm too but with its atoms arranged differently, lies 51 meV per atom below the crystal."]}, "run_times": {"this_property": ["r²SCAN single point with electric field gradients (11 atoms, 1,024 k-points): 96 s on 4 vCPUs (Intel Xeon).", "r²SCAN single point with electric field gradients on a coarser k-mesh as a check (11 atoms, 480 k-points): 52 s on 4 vCPUs (Intel Xeon).", "r²SCAN single point (11 atoms, 480 k-points): 57 s on 4 vCPUs (Intel Xeon).", "Together these used 14 vCPU-minutes."]}}